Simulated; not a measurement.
{"material": "amorphous GeO₂", "defect": "Hf in place of Ge", "method": "These results are calculated by density functional theory, in the hybrid HSE06 unless a key names another functional. The film is modelled by 6 periodic cells, with no surface, which were chosen from 11 for a low energy and a wide gap. First the learned potential PET-MAD-S 1.6 quenched them from the melt at about 60 K/ps, with springs to keep hot anions from pairing. r²SCAN then aged each by keeping whichever of over 100 local disturbances lowered it, and r²SCAN+rVV10 relaxed it to zero stress. Plain r²SCAN then relaxed its atoms once more. Each site is a random Ge atom of a cell. The film only relaxes about the defect, and isn't melted or annealed with it, so an impurity that was there during growth may be bonded otherwise. Our plane-wave PAW DFT code relaxed each charge at fixed volume and spin, first in r²SCAN (500 eV) from distorted starts and from the neighbouring charges' structures, and then in HSE06 (450 eV) from the best of those, at the k-point (¼, ¼, ¼), with Γ too for the band edges. Spin–orbit coupling and zero-point motion are left out. Charged cells have Kumagai and Oba's correction, and vertical levels that of Gake et al., both in our own code, with the film's dielectric constants from perturbation theory in r²SCAN, at Γ in one to three of its cells.", "known_error": "In our tests, mostly on vacancies, H and main-group guests in oxides and nitrides, a site's thermodynamic level in HSE06 moved by 0.05 eV in VASP at the same structures (root mean square), by 0.2 in a cell four times as large, and by 0.2 with 60% more starts, which moved a mean of six sites by 0.1. Most hardly moved, and a few by 1 eV or more. Those starts moved HSE06's vertical levels by 0.4 eV, and formation energies in both HSE06 and r²SCAN by 0.2, apart from two sites in Si₃N₄. Where we compared them, HSE06's gaps of such cells lay from about 1.5 eV under measured ones (SiO₂ and AlN) to about 1 over (Nb₂O₅), so whether a level near an edge is in a real film's gap isn't settled.", "check_against_measurements": "In HSE06, eleven vertical levels in amorphous oxides were 0.9 eV from measured absorption, photoemission and detrapping energies (root mean square), which misses our bar of 0.6, though an absorption also has the attraction that these leave out. The error in a change was 1.2 eV, against 2.1 for predicting none. HSE06's thermodynamic levels in two silicate glasses failed against redox potentials in melts: under 80% of pairs were in order, and changes were worse than predicting none. A melt compensates each charge and these cells don't, and the errors follow the defect's charge, by about 1 eV for each unit.", "definitions": "A level is the Fermi level at which two relaxed charges are equal in energy, whatever barrier lies between them. A vertical level keeps the atoms of its first charge, and has no attraction between electron and hole. Each method's edges are its own highest filled and lowest empty levels of the same cell with nothing added. They can be tail states, and they and the film's own traps can lie on the miscoordinated atoms that a fast quench leaves. U is the level at which a charge gains an electron less that at which it loses one. It is given only at sites where every carrier is on or beside the defect, and the spin on the Hf changes in both steps with no bond between anions made or broken, so its mean needn't be the difference of the mean levels. A carrier counts as spread if under about half of it lies in a sphere of 15 atoms' volume. So small a cell can't hold a shallow, hydrogen-like state. A state with no unpaired electron is spin-restricted. Each method has its own state of each charge, which is the lowest that it found, except that one with a spread carrier has to be 0.7 eV lower to count, and one with a carrier trapped elsewhere 0.5 eV. Charges that weren't tried can be lower, as the film itself can trap further carriers. A bond is any contact within 0.45 Å of the covalent radii's sum that no third atom bridges at over 80°. Formation energies have the Fermi level at the method's own valence edge, and exchange atoms with hcp Hf and Ge. They leave out what the glass itself gained, where undoing the defect shows a gain. If the Hf held all the change, its formal valence would be the charge plus 4. An atom's spin or share is that in its Voronoi cell.", "charges_tried": ["+1", "0", "−1"], "site": "4 of 6", "place_angstrom": [1.34, 5.29, 4.46], "bonds_of_the_Ge_that_was_there_in_r2scan": "O at 1.72, O at 1.73, O at 1.76, O at 1.76 Å", "the_host_cells_atoms_by_number_of_bonds_in_r2scan": {"Ge": {"4": 35, "5": 1}, "O": {"2": 71, "3": 1}}, "structure_before_relaxing_made_from_the_r2scan_host": {"lattice_angstrom": [[11.869, 0.055, -0.05], [0.055, 12.059, -0.165], [-0.05, -0.165, 12.231]], "positions_angstrom": {"Ge1": [2.55, 2.88, 2.69], "Ge2": [0.16, 8.13, 9.55], "Ge3": [2.22, 9.86, 6.77], "Ge4": [2.23, 8.12, 4.3], "Ge5": [9.19, 2.96, 6.04], "Ge6": [11.21, 7.44, 3.66], "Ge7": [11.16, 3.97, 8.07], "Ge8": [5.9, 1.23, 11.0], "Ge9": [8.82, 8.25, 9.52], "Ge10": [4.68, 5.85, 8.45], "Ge11": [6.89, 10.37, 10.67], "Ge12": [6.5, 4.24, 6.69], "Ge13": [1.86, 4.73, -0.04], "Ge14": [11.54, 9.73, 1.49], "Ge15": [11.7, 7.22, 0.14], "Ge16": [7.9, 3.45, 0.23], "Ge17": [6.11, 8.48, 0.77], "Ge18": [5.13, 2.55, 4.39], "Ge19": [2.1, 11.96, 1.6], "Ge20": [2.7, 9.53, 9.87], "Ge21": [6.92, 7.27, 6.94], "Ge22": [8.05, 2.07, 3.3], "Ge23": [4.08, 11.91, 5.46], "Ge24": [1.48, 6.04, 7.77], "Ge25": [4.33, 10.14, 2.8], "Ge26": [8.66, 8.74, 4.87], "Ge27": [9.0, 0.45, 7.82], "Ge28": [9.6, 11.22, 3.54], "Ge29": [2.97, 0.39, 11.22], "Ge30": [4.07, 6.73, 11.26], "Ge31": [6.05, 11.85, 8.08], "Ge32": [10.84, 10.35, 6.32], "Ge33": [8.56, 6.64, -0.04], "Ge34": [0.94, 2.29, 9.94], "Ge35": [9.85, 2.2, 10.27], "O36": [4.37, 1.22, 11.84], "O37": [3.28, 5.21, 11.53], "O38": [9.49, 7.68, 3.72], "O39": [2.87, 8.48, 5.87], "O40": [5.21, 7.05, 7.27], "O41": [9.08, 0.69, 3.06], "O42": [11.48, 9.03, -0.09], "O43": [8.48, 9.67, 10.5], "O44": [2.34, 1.27, 9.86], "O45": [1.59, 5.37, 6.18], "O46": [4.82, 11.51, 6.96], "O47": [8.25, 10.3, 4.19], "O48": [10.06, 11.11, 7.69], "O49": [2.01, 1.22, 2.9], "O50": [0.86, 10.82, 2.06], "O51": [10.17, 6.46, 0.57], "O52": [7.54, 5.65, 6.63], "O53": [7.71, 5.16, 0.26], "O54": [5.86, 9.32, 11.59], "O55": [7.14, 8.13, 5.43], "O56": [6.97, 11.96, 11.39], "O57": [2.97, 5.57, 8.55], "O58": [11.41, 1.43, 10.43], "O59": [11.81, 8.03, 2.08], "O60": [10.42, 8.44, 8.9], "O61": [5.25, 6.39, 10.01], "O62": [7.65, 2.96, 6.9], "O63": [6.16, 10.44, 9.09], "O64": [4.88, 11.04, 4.17], "O65": [0.99, 5.97, 0.82], "O66": [6.55, 1.58, 4.04], "O67": [5.6, 1.16, 9.27], "O68": [3.53, 10.83, 10.68], "O69": [0.2, 6.82, 10.7], "O70": [10.42, 4.11, 6.49], "O71": [7.63, 2.86, 1.83], "O72": [0.49, 8.37, 4.62], "O73": [2.22, 3.44, 1.09], "O74": [8.57, 6.8, 10.47], "O75": [0.52, 10.03, 7.06], "O76": [4.27, 3.02, 2.95], "O77": [3.05, 8.03, 10.7], "O78": [5.58, 4.02, 5.22], "O79": [4.06, 1.57, 5.38], "O80": [1.22, 7.71, 8.17], "O81": [4.9, 7.24, 0.55], "O82": [5.77, 9.34, 2.24], "O83": [9.91, 8.88, 6.08], "O84": [9.36, 2.65, 11.87], "O85": [0.59, 2.75, 8.27], "O86": [3.69, 11.22, 1.59], "O87": [1.74, 0.5, 0.17], "O88": [1.66, 3.67, 3.96], "O89": [2.48, 11.26, 5.71], "O90": [5.43, 4.32, 8.06], "O91": [10.85, 11.23, 4.78], "O92": [9.81, 1.43, 6.62], "O93": [7.74, 8.15, 8.17], "O94": [8.78, 1.07, 9.45], "O95": [2.99, 9.04, 3.05], "O96": [2.46, 6.46, 3.79], "O97": [8.94, 3.17, 4.34], "O98": [7.73, 7.87, 0.89], "O99": [10.05, 10.32, 2.1], "O100": [0.96, 9.63, 10.01], "O101": [9.92, 3.64, 9.26], "O102": [11.85, 5.51, 8.38], "O103": [7.47, 12.08, 7.09], "O104": [0.98, 3.76, 10.89], "O105": [3.17, 9.77, 8.22], "O106": [11.57, 5.76, 3.92], "O107": [6.6, 2.77, 11.36], "Hf108": [1.34, 5.29, 4.46]}}, "gap_in_hse06_ev": 5.14, "gap_in_r2scan_ev": 3.87, "levels": [{"charges": "+1/0", "above_valence_edge_in_hse06_ev": 1.36, "below_conduction_edge_in_hse06_ev": 3.77, "above_valence_edge_in_r2scan_ev": 0.55, "notes_on_hse06": ["Here the spin changes on the atoms beside the Hf, and hardly on the Hf itself."]}, {"charges": "0/−1", "above_valence_edge_in_hse06_ev": 5.0, "below_conduction_edge_in_hse06_ev": 0.13, "above_valence_edge_in_r2scan_ev": 4.0, "notes_on_hse06": ["Here a carrier lies mainly on the film's atoms beyond the defect's first neighbours at charge −1, in a trap that the film has anyway or that the defect made."]}], "vertical_levels": [{"from_charge": "+1", "to_charge": "0", "above_valence_edge_in_hse06_ev": 3.77, "below_conduction_edge_in_hse06_ev": 1.37}], "states_in_hse06": [{"charge": "+1", "unpaired_electrons": 1, "carriers": "on or beside the defect", "lowest_of_the_charges_tried_at_fermi_levels": "below 1.36 eV", "formation_energy_in_r2scan_ev": -5.55, "correction_included_in_hse06_ev": 0.38, "bonds_of_the_added_Hf": "O at 1.94, O at 1.96, O at 1.98, O at 2.10, O at 2.21, O at 2.58 Å", "atoms_with_most_spin": [{"atom": "O106", "spin": 0.52, "from_the_added_atom_angstrom": 2.1, "bonds": "Ge at 1.79, Hf at 2.10 Å"}, {"atom": "O72", "spin": 0.51, "from_the_added_atom_angstrom": 2.2, "bonds": "Ge at 1.74, Hf at 2.21 Å"}], "other_minima": [{"uncorrected_energy_over_this_in_hse06_ev": 0.78, "unpaired_electrons": 1}], "unpaired_electrons_tried_in_either_method": [1], "starts": {"HSE06": 3, "r²SCAN": 12}, "largest_force_ev_per_angstrom": 0.023, "relaxed_positions_of_atoms_that_moved_over_0.15_angstrom": {"Ge3": [1.95, 9.96, 6.68], "Ge4": [1.94, 8.01, 4.12], "Ge5": [9.45, 2.96, 5.93], "Ge6": [10.56, 7.46, 4.3], "Ge7": [11.42, 3.8, 8.0], "Ge8": [5.83, 1.25, 11.15], "Ge10": [4.8, 5.88, 8.53], "Ge11": [7.0, 10.5, 10.69], "Ge12": [6.7, 4.47, 6.57], "Ge13": [1.95, 4.55, 0.0], "Ge14": [11.81, 9.59, 2.09], "Ge15": [11.75, 7.01, 0.17], "Ge19": [2.2, 11.85, 1.73], "Ge20": [2.58, 9.44, 9.8], "Ge21": [6.77, 7.51, 6.93], "Ge22": [8.17, 2.11, 3.15], "Ge24": [1.62, 5.93, 7.93], "Ge25": [4.33, 9.97, 2.91], "Ge26": [8.24, 8.96, 4.63], "Ge27": [8.8, 0.51, 7.72], "Ge28": [9.54, 11.28, 3.3], "Ge29": [2.97, 0.17, 11.33], "Ge31": [5.92, 12.03, 8.16], "Ge32": [10.62, 10.48, 6.11], "Ge34": [1.02, 2.14, 9.98], "O36": [4.35, 0.97, 12.02], "O37": [3.3, 5.24, 11.71], "O38": [8.94, 7.68, 3.65], "O39": [2.18, 8.5, 5.74], "O40": [5.12, 7.19, 7.38], "O41": [9.06, 0.68, 2.67], "O42": [12.28, 8.57, 0.8], "O44": [2.36, 1.06, 9.97], "O45": [1.78, 5.17, 6.41], "O46": [4.68, 11.54, 7.1], "O47": [8.09, 10.53, 3.95], "O48": [9.47, 10.95, 7.31], "O49": [2.32, 1.11, 2.98], "O50": [0.95, 10.88, 2.45], "O51": [10.14, 6.72, 0.76], "O52": [7.45, 6.03, 6.3], "O53": [7.73, 5.26, 0.12], "O54": [5.93, 9.54, 11.67], "O55": [6.85, 8.65, 5.6], "O56": [7.08, 12.09, 11.41], "O57": [3.11, 5.55, 8.75], "O59": [11.99, 8.55, 3.6], "O62": [8.04, 3.4, 6.82], "O63": [6.35, 10.62, 9.08], "O64": [4.79, 10.83, 4.34], "O65": [0.86, 5.65, 0.81], "O66": [6.67, 1.66, 3.92], "O67": [5.43, 1.24, 9.44], "O68": [3.49, 10.65, 10.63], "O69": [-0.06, 6.88, 10.74], "O70": [10.94, 3.88, 6.27], "O71": [7.85, 3.13, 1.83], "O72": [-0.48, 6.64, 5.69], "O73": [2.36, 3.24, 1.06], "O74": [8.71, 6.87, 10.5], "O75": [0.24, 10.17, 6.96], "O76": [4.27, 3.14, 3.07], "O77": [3.0, 7.9, 10.51], "O78": [5.73, 4.0, 5.21], "O79": [4.24, 1.51, 5.38], "O81": [4.8, 7.45, 0.52], "O82": [5.81, 9.24, 2.35], "O83": [9.87, 8.96, 5.51], "O84": [9.28, 2.76, 11.65], "O85": [0.77, 2.53, 8.29], "O86": [3.73, 11.01, 1.65], "O87": [1.74, 0.23, 0.28], "O88": [1.43, 3.53, 3.77], "O90": [5.72, 4.5, 8.01], "O91": [10.69, 11.42, 4.62], "O94": [8.85, 0.94, 9.41], "O95": [3.02, 8.81, 3.05], "O96": [1.9, 6.34, 3.85], "O97": [9.24, 3.0, 4.23], "O99": [10.17, 10.15, 2.11], "O100": [0.84, 9.53, 10.07], "O101": [10.02, 3.44, 8.97], "O102": [12.01, 5.31, 8.54], "O103": [7.2, 12.58, 7.09], "O104": [1.17, 3.64, 10.84], "O105": [2.89, 9.76, 8.11], "O106": [10.94, 5.83, 3.66], "O107": [6.41, 2.82, 11.56], "Hf108": [0.73, 5.03, 4.76]}}, {"charge": "0", "unpaired_electrons": 0, "lowest_of_the_charges_tried_at_fermi_levels": "above 1.36 eV and below 5.00 eV", "formation_energy_in_r2scan_ev": -5.0, "bonds_of_the_added_Hf": "O at 1.93, O at 1.94, O at 1.95, O at 1.96 Å", "other_minima": [{"uncorrected_energy_over_this_in_hse06_ev": 0.32, "unpaired_electrons": 0}], "unpaired_electrons_tried_in_either_method": [0], "starts": {"HSE06": 2, "r²SCAN": 12}, "largest_force_ev_per_angstrom": 0.015, "relaxed_positions_of_atoms_that_moved_over_0.15_angstrom": {"Ge1": [2.58, 2.59, 2.79], "Ge2": [0.02, 8.44, 10.3], "Ge5": [9.25, 3.1, 6.08], "Ge6": [11.05, 7.59, 3.48], "Ge7": [11.19, 4.09, 8.17], "Ge12": [6.48, 4.37, 6.6], "Ge13": [1.93, 4.44, 0.11], "Ge14": [11.37, 9.78, 1.08], "Ge15": [11.61, 6.65, 0.44], "Ge18": [5.25, 2.42, 4.46], "Ge19": [2.08, 11.81, 1.42], "Ge24": [1.36, 6.32, 8.18], "Ge26": [8.59, 8.94, 4.87], "Ge29": [2.97, 0.28, 11.06], "Ge31": [6.12, 11.69, 8.02], "Ge33": [8.43, 6.51, -0.03], "O36": [4.3, 1.24, 11.64], "O37": [3.16, 5.25, 11.76], "O38": [9.36, 7.92, 3.65], "O40": [5.24, 7.23, 7.46], "O41": [9.27, 0.81, 3.01], "O42": [10.93, 9.34, -0.5], "O44": [2.25, 1.09, 9.69], "O45": [1.19, 5.92, 6.49], "O46": [5.04, 11.16, 6.8], "O47": [8.29, 10.51, 4.16], "O48": [10.24, 11.26, 7.67], "O49": [1.92, 0.96, 2.84], "O50": [0.91, 10.55, 1.68], "O51": [10.0, 6.07, 0.59], "O52": [7.43, 5.82, 6.43], "O53": [7.49, 5.08, 0.2], "O55": [7.08, 8.38, 5.51], "O59": [11.56, 7.98, 1.73], "O60": [10.5, 8.35, 9.19], "O61": [5.22, 6.23, 10.13], "O62": [7.7, 3.17, 6.89], "O64": [4.74, 11.18, 4.02], "O65": [0.78, 5.35, 1.08], "O66": [6.75, 1.58, 4.14], "O67": [5.62, 1.02, 9.15], "O68": [3.65, 10.78, 10.54], "O69": [0.4, 6.98, 11.27], "O70": [10.53, 4.21, 6.53], "O72": [0.42, 8.55, 4.26], "O73": [2.45, 3.18, 1.16], "O75": [0.52, 9.85, 6.97], "O76": [4.31, 2.6, 3.03], "O77": [3.21, 8.05, 10.83], "O79": [4.32, 1.52, 5.63], "O80": [1.22, 7.88, 8.91], "O86": [3.68, 11.11, 1.42], "O88": [1.75, 3.48, 4.01], "O89": [2.52, 11.38, 5.86], "O90": [5.38, 4.45, 7.94], "O93": [7.93, 8.08, 8.16], "O96": [2.3, 6.46, 3.9], "O100": [1.09, 9.83, 10.43], "O102": [11.84, 5.56, 8.79], "O104": [1.14, 3.56, 10.94], "O106": [11.34, 5.93, 3.76], "Hf108": [1.08, 5.19, 4.69]}}, {"charge": "−1", "unpaired_electrons": 1, "carriers": "some trapped elsewhere in the film", "lowest_of_the_charges_tried_at_fermi_levels": "above 5.00 eV", "formation_energy_in_r2scan_ev": -1.0, "correction_included_in_hse06_ev": 0.08, "bonds_of_the_added_Hf": "O at 1.93, O at 1.93, O at 1.95, O at 1.96 Å", "atoms_with_most_spin": [{"atom": "Ge6", "spin": 0.49, "from_the_added_atom_angstrom": 3.3, "bonds": "O at 1.77, O at 1.79, O at 1.84 Å"}, {"atom": "O38", "spin": 0.12, "from_the_added_atom_angstrom": 4.5, "bonds": "Ge at 1.74, Ge at 1.79 Å"}], "other_minima": [{"uncorrected_energy_over_this_in_hse06_ev": 0.61, "unpaired_electrons": 1, "carriers": "some spread over the cell"}], "unpaired_electrons_tried_in_either_method": [1], "starts": {"HSE06": 3, "r²SCAN": 10}, "largest_force_ev_per_angstrom": 0.024, "relaxed_positions_of_atoms_that_moved_over_0.15_angstrom": {"Ge1": [2.7, 2.68, 2.67], "Ge2": [0.0, 8.38, 10.34], "Ge4": [1.88, 8.25, 4.16], "Ge6": [10.71, 7.38, 3.58], "Ge8": [5.97, 1.27, 10.82], "Ge9": [8.86, 8.17, 9.77], "Ge10": [4.56, 5.73, 8.56], "Ge12": [6.41, 4.39, 6.47], "Ge13": [1.92, 4.51, 0.05], "Ge14": [11.51, 9.66, 1.08], "Ge15": [11.73, 6.73, 0.5], "Ge17": [6.07, 8.49, 0.92], "Ge18": [5.3, 2.37, 4.38], "Ge19": [2.01, 11.96, 1.29], "Ge20": [2.75, 9.38, 9.81], "Ge21": [6.74, 7.41, 7.16], "Ge22": [8.23, 1.9, 3.26], "Ge24": [1.36, 6.32, 8.14], "Ge25": [4.07, 10.19, 2.72], "Ge26": [8.44, 8.9, 5.17], "Ge27": [9.15, 0.54, 7.91], "Ge28": [9.7, 11.04, 3.46], "Ge29": [3.04, 0.32, 10.92], "Ge31": [6.2, 11.69, 8.01], "Ge33": [8.51, 6.63, 0.27], "Ge34": [1.04, 2.27, 9.78], "O36": [4.37, 1.3, 11.47], "O37": [2.77, 5.79, 12.0], "O38": [9.11, 7.5, 4.38], "O39": [2.71, 8.65, 5.65], "O40": [5.1, 7.17, 7.71], "O41": [9.21, 0.51, 2.91], "O42": [10.92, 9.33, -0.5], "O44": [2.28, 1.08, 9.52], "O45": [1.35, 5.96, 6.44], "O46": [5.12, 11.24, 6.76], "O48": [10.5, 11.46, 7.77], "O49": [1.89, 1.14, 2.68], "O50": [0.62, 10.98, 1.55], "O51": [10.07, 6.48, 1.0], "O52": [7.22, 5.92, 6.37], "O53": [7.67, 5.12, 0.51], "O54": [5.87, 9.48, 11.86], "O55": [6.89, 8.61, 5.91], "O57": [2.84, 5.55, 8.67], "O58": [11.48, 1.63, 10.45], "O59": [12.29, 8.09, 1.49], "O60": [10.48, 8.39, 9.21], "O61": [5.09, 5.71, 10.22], "O62": [7.67, 3.24, 6.76], "O64": [4.61, 11.23, 3.99], "O65": [0.55, 5.12, 0.94], "O66": [6.79, 1.47, 4.15], "O67": [5.78, 1.1, 9.08], "O68": [3.65, 10.79, 10.48], "O69": [0.17, 6.79, 11.12], "O71": [7.68, 2.64, 1.8], "O72": [0.14, 8.4, 4.39], "O73": [2.71, 3.38, 1.08], "O74": [8.61, 6.78, 10.81], "O75": [0.49, 9.78, 6.93], "O76": [4.42, 2.48, 2.9], "O77": [3.68, 8.04, 10.41], "O78": [5.63, 3.99, 4.96], "O79": [4.34, 1.57, 5.6], "O80": [1.25, 7.87, 8.92], "O81": [5.07, 7.14, 0.52], "O82": [5.47, 9.21, 2.38], "O83": [9.6, 9.25, 6.42], "O84": [9.42, 2.82, 11.88], "O86": [3.57, 11.17, 1.36], "O87": [1.85, 0.64, -0.1], "O88": [1.97, 3.59, 3.94], "O89": [2.5, 11.48, 5.93], "O90": [5.25, 4.34, 7.76], "O92": [9.79, 1.6, 6.69], "O93": [7.82, 7.76, 8.45], "O95": [2.6, 9.31, 2.99], "O96": [2.24, 6.6, 3.76], "O97": [9.15, 3.03, 4.25], "O98": [7.68, 7.89, 1.15], "O99": [10.19, 9.93, 2.21], "O100": [1.22, 9.65, 10.61], "O102": [11.75, 5.62, 8.63], "O103": [7.73, 11.88, 7.2], "O104": [1.55, 3.62, 10.75], "O106": [11.29, 5.75, 3.93], "Hf108": [1.18, 5.25, 4.64]}}]}